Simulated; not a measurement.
{"formula": "CsSmGeSe4", "space_group": "P2_12_12_1", "property": "refractive index and optical absorption", "method": {"name": "r²SCAN+rVV10 by independent particles, moved to HSE06's gap, without excitons, local fields, phonons or spin–orbit coupling", "program": "our DFT code", "known_error": "We have no test with 4f electrons held in the core, and in our tests on 54 other crystals with direct gaps over 1.2 eV, it missed the refractive index measured below the gap by 3% on average."}, "notes": ["The 4f electrons of Sm are held in the core, so every transition from or to them is missing, and the real crystal can absorb light below these onsets.", "The onsets share the error of HSE06's gap. In our tests on six semiconductors with 4f electrons in the core, HSE06's gap was narrower than the measured one, mostly an edge of absorption, by 0.35 eV on average and by up to 0.6.", "The remaining notes are on the crystal's structure and ground state.", "Sm is calculated as trivalent, with its 4f electrons held in the core, so their moment and levels are left out. Its PAW file is pslibrary's, regenerated with an added f projector that was set by agreement with VASP.", "Sm's empty 4f level may really lie below the conduction band, and narrow the gap.", "The gap in r²SCAN+rVV10 is usually too narrow, unless a real 4f level lies inside it."], "structure": {"cell": {"a": 6.713, "b": 7.075, "c": 18.255}, "sites": [["Cs", "4a", -0.0012, 0.0085, 0.0304], ["Sm", "4a", 0.2066, 0.5165, 0.7265], ["Ge", "4a", 0.2113, 0.0186, 0.336], ["Se", "4a", 0.0541, 0.7385, 0.8568], ["Se", "4a", 0.0636, 0.5154, 0.0867], ["Se", "4a", 0.0953, 0.2574, 0.8498], ["Se", "4a", 0.1037, 0.0812, 0.2161]], "relaxed_in": "r²SCAN+rVV10", "starting_structure": "a measured one from the Crystallography Open Database"}, "values": {"refractive_index_at_long_wavelengths": 2.37, "electronic_permittivity": 5.62, "refractive_index_at_589_nm": 2.53, "refractive_index_at_589_nm_by_polarisation": {"along a": 2.6, "along b": 2.58, "along c": 2.43}, "birefringence_at_long_wavelengths": 0.117, "birefringence_at_589_nm": 0.172, "abbe_number": null, "onset_of_direct_absorption_at_1_per_μm_eV": 2.75, "onset_above_band_gap_eV": 0.18, "onset_of_direct_absorption_at_10_per_μm_eV": 3.18, "direct_absorption_at_589_nm_per_μm": 0, "efficiency_of_an_ideal_solar_cell_0.5_μm_thick_by_direct_absorption_percent": 7.7}, "ground_state": {"method": "r²SCAN+rVV10", "program": "our DFT code", "energy_above_hull_meV_per_atom": 0, "magnetic_order_without_4f_moments": "none"}, "notes_on_the_results": {"notes": ["Every transition is moved up by 0.53 eV, which makes the least direct gap 2.63 eV, as in HSE06. The band gap in HSE06 is 2.57 eV, and without phonons nothing is absorbed between the two.", "The transition across r²SCAN+rVV10's least direct gap, at Γ, is weak: its Kane energy 2|p|²/m is 0.09 eV, as a mean over polarisations (0.28 along a, 0.00 along b and 0.00 along c). The first transition at that point whose mean Kane energy is 1 eV or more lies 0.47 eV higher.", "Some polarisation reaches 1 per μm at 2.70 eV, and at 3.04 eV all of them do, a spread of 0.34 eV. By axis, it is first reached at 2.70 eV along a, 2.74 eV along b and 3.04 eV along c.", "Up to 10 eV, the mean ε₂, smoothed by 0.1 eV, has a peak of 10 at 6.5 eV.", "The mean index rises by 0.1688 from 656 to 486 nm, for an Abbe number of 9.1, which doesn't count, since the crystal absorbs at or near those wavelengths.", "Sunlight (AM1.5G) offers 5.3 mA/cm² above the band gap of 2.57 eV, of which a film 500 nm thick on a mirror, with no reflection at its front, absorbs 3.7 by direct transitions. With only the radiative loss of a perfect absorber with that gap, a film's efficiency would be 7.7%."]}, "run_times": {"this_property": ["Our DFT code, HSE06 single point with band energies (28 atoms, 12 k-points, bands at 7 k-points): 18 min on 32 vCPUs (Intel Xeon).", "Our DFT code, r²SCAN+rVV10 single point with independent-particle optics, 2 runs (28 atoms, 18 k-points): 71 s (1 k-point for the optics, 73 empty bands) and 18 min (171 empty bands, k·p interpolation between the k-points) on 16 vCPUs (Intel Xeon).", "Together these used 15 vCPU-hours."]}}